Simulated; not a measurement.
{"formula": "KPbGaTe3", "space_group": "Cmcm", "property": "orbital make-up of the electronic states", "method": {"name": "r²SCAN+rVV10, with Löwdin's projections of the states", "program": "our DFT code", "known_error": "In our tests on 61 crystals, our DFT code and VASP agreed within 0.05 eV on a centre and 1 point on a share nine times in ten, but another choice of orbitals often changes a share by 10 to 60% of itself, and typically moves a centre by 0.1 eV, or by 0.3 for an early metal's d and 0.7 for a metal's p."}, "notes": ["Our DFT code projects the states on free atoms' orbitals, made orthogonal by Löwdin's method, and our own script averages over energy, so counts and shares are approximate.", "A shell's centre is the mean energy of the middle 80% of its filled states, over all its element's atoms, and its marks are the means around their 10% and 90% points. Its count includes its share of the bonds, so a formally empty shell has one too.", "Energies are from the valence-band top, and states are counted down to −17 eV. A shell may have gaps between its marks, so its centre is a mean and needn't be a level. Weight in a distant band can pull a mark far out, and the centre too.", "The shares of the highest filled and the lowest empty state are means over any states that are degenerate with them. Those within 0.3 eV can differ, since a flatter band nearby can outweigh that state.", "The rest of the states lies in shells that aren't named, such as most elements' outer s, or in no orbital, as between the atoms. Most metals' empty p shells aren't projected on, so their neighbours' counts and shares take in part of that weight.", "These states are calculated without spin–orbit coupling, which would split Pb 6p and Te 5p, and could mix or swap the make-up of the band edges.", "The remaining notes are on the crystal's structure and ground state.", "The ground state's two gaps alone don't show whether spin–orbit coupling has inverted the bands.", "Without spin–orbit coupling, the gap in r²SCAN+rVV10 of a compound of Pb, Bi or Po can be far wider than the real one, as it is in PbTe and Bi₂Te₃.", "With spin–orbit coupling a gap in r²SCAN+rVV10 is usually too narrow, unless the bands are inverted, so it needn't be nearer the real one than the gap without."], "values": {"filled_shells": {"K 3p": {"electrons_per_atom": 6.0, "centre_eV": -14.38, "lower_mark_eV": -14.4, "upper_mark_eV": -14.3}, "Pb 6s": {"electrons_per_atom": 1.9, "centre_eV": -7.41, "lower_mark_eV": -10.1, "upper_mark_eV": -1.4}, "Pb 6p": {"electrons_per_atom": 1.7, "centre_eV": null, "lower_mark_eV": null, "upper_mark_eV": -1.5}, "Ga 4s": {"electrons_per_atom": 1.2, "centre_eV": -6.97, "lower_mark_eV": -11.8, "upper_mark_eV": -4.8}, "Ga 4p": {"electrons_per_atom": 1.9, "centre_eV": null, "lower_mark_eV": null, "upper_mark_eV": -1.8}, "Te 5s": {"electrons_per_atom": 1.7, "centre_eV": -10.83, "lower_mark_eV": -12.0, "upper_mark_eV": -7.0}, "Te 5p": {"electrons_per_atom": 4.5, "centre_eV": -2.19, "lower_mark_eV": -4.9, "upper_mark_eV": -0.9}}, "shares_within_0.3_eV_of_the_valence_band_top_percent": {"Te 5p": 79, "Pb 6s": 14, "Ga 4p": 2, "Pb 6p": 2, "Ga 4s": 1, "the rest": 2}, "shares_within_0.3_eV_of_the_conduction_band_bottom_percent": {"Ga 4s": 32, "Pb 6p": 27, "Te 5p": 23, "Ga 4p": 12, "Pb 6s": 1, "Te 5s": 1, "the rest": 5}, "shares_of_the_highest_filled_state_percent": {"Te 5p": 80, "Pb 6s": 16, "Ga 4p": 2, "the rest": 1}, "shares_of_the_lowest_empty_state_percent": {"Ga 4s": 36, "Pb 6p": 25, "Te 5p": 21, "Ga 4p": 13, "the rest": 4}}, "structure": {"cell": {"a": 4.432, "b": 15.357, "c": 12.192}, "sites": [["K", "4c", 0, 0.2579, 0.25], ["Pb", "4a", 0, 0, 0], ["Ga", "4c", 0, 0.5497, 0.25], ["Te", "4c", 0, 0.9399, 0.25], ["Te", "8f", 0, 0.3583, 0.5716]], "relaxed_in": "r²SCAN+rVV10", "starting_structure": "a calculated one from the Open Quantum Materials Database"}, "ground_state": {"method": "r²SCAN+rVV10", "program": "our DFT code", "energy_above_hull_meV_per_atom": 39, "magnetic_order": "none"}, "notes_on_the_results": {"notes": ["Part of Pb 6p lies far down, among the s bands, which pull its lower mark down to −10.7 eV, and can pull its centre too, which comes out at −3.59 eV, so neither is given as a value.", "Part of Ga 4p lies far down, among the s bands, which pull its lower mark down to −11.2 eV, and can pull its centre too, which comes out at −5.02 eV, so neither is given as a value.", "The highest energy at which K 3p holds most of the states is −14.30 eV, and the next band begins 1.80 eV above that."]}, "run_times": {"this_property": ["Our DFT code, r²SCAN+rVV10 single point with density of states (12 atoms, 147 k-points, 845-point k-mesh for the density of states): 65 s on 16 vCPUs (Intel Xeon)."]}}